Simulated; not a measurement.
{"formula": "La5Cu2Au5", "space_group": "C2/m", "property": "optical response and colour of a metal", "method": {"name": "r²SCAN", "program": "dft", "known_error": "In our tests on 21 metals, its reflectance near 633 nm missed the measured one by 4 percentage points in the median, but by 19 to 28 in copper, TiN and AuAl₂, and in an earlier test by 38 in VN."}, "notes": ["The spectrum is that of independent particles, without local fields or spin–orbit coupling. The free electrons' damping isn't calculated, but taken as 0.1 eV. The transitions between bands are smeared by 0.1 eV, and their lifetimes, which would smooth peaks and dips, are left out.", "A reflectance is a flat surface's at normal incidence, and the colour is that of its mirror reflection in daylight. They and ε are means over polarisations. The film is free-standing and has that mean ε, and the sunlight is AM1.5G. The sphere is far smaller than the wavelength, and a value for a range is a mean over photon energy.", "r²SCAN puts the filled d bands of Au too high, so any transitions from them begin too low, in a true metal by some tenths of an eV. r²SCAN misplaces the f levels of La, so the transitions from or to them are unreliable.", "The lowest plasmon is taken as the first energy at which ε₁ rises through zero with an ε₂ under 2, or under 5 if that zero is sharp. The strongest peak of energy loss can lie far higher. Over 8 eV ε₁ often grazes zero, so the plasmon can be many eV wide, and another zero could have counted. Its energy hasn't been tested against measurement."], "structure": {"cell": {"a": 16.369, "b": 4.217, "c": 11.754, "beta": 132.02}, "sites": [["La", "2a", 0, 0, 0], ["La", "4i", 0.1001, 0, 0.4087], ["La", "4i", 0.1978, 0, 0.8145], ["Cu", "4i", 0.3612, 0, 0.7423], ["Au", "2d", 0, 0.5, 0.5], ["Au", "4i", 0.2568, 0, 0.3309], ["Au", "4i", 0.4309, 0, 0.1433]], "relaxed_in": "r²SCAN", "starting_structure": "a calculated one from the Alexandria database"}, "values": {"unscreened_plasma_energy_of_free_electrons_eV": 3.02, "least_unscreened_plasma_energy_over_polarisations_eV": 2.42, "polarisation_of_plasmon_and_onset": "in the direction in which the crystal conducts best", "lowest_plasmon_eV": 11.68, "interband_onset_eV": null, "reflectance_percent": {"450 nm": 43, "550 nm": 59, "633 nm": 65, "650 nm": 66}, "permittivity_at_633_nm": {"ε1": -9.6, "ε2": 12}, "interband_ε2": {"0.5 eV": 103, "0.75 eV": 58, "1 eV": 42, "1.25 eV": 30, "1.5 eV": 22, "2 eV": 12, "3 eV": 6.8, "5 eV": 7.2}, "plasmonic_quality_−ε1/ε2_at_633_nm": 0.78, "colour_CIELAB": {"L*": 81, "a*": 0, "b*": 15, "C*": 15}, "sunlight_absorbed_by_an_opaque_piece_percent": 36, "daylight_through_a_10_nm_film_percent": 40, "width_of_hyperbolic_range_eV": 0.0, "absorption_of_a_small_sphere_in_water_um2_per_um3": {"400 to 700 nm": 29, "700 to 1350 nm": 4.8}, "mean_interband_ε2_from_800_to_2500_nm": 46}, "ground_state": {"method": "r²SCAN", "program": "dft", "energy_above_hull_meV_per_atom": 42, "magnetic_order": "none"}, "notes_on_the_results": {"notes": ["The free electrons' plasma energy is 3.02 eV (3.7 along b, 2.8 at 22° from a and 2.4 at 64° from c). The plasmon is given for light polarised in the direction in which the crystal conducts best. That polarisation's ε₁ first rises through zero at 3.74 eV, but with an ε₂ of 5.6 that is too damped to count as a plasmon. The lowest zero that is sharp, or has little loss, is the plasmon at 11.68 eV.", "Up to 8 eV, the mean ε₂ of the transitions between bands has a local peak of 7.2 at 5.2 eV. For light polarised in the direction in which the crystal conducts best, the ε₂ of the transitions between bands is already over 1 at 0.3 eV, the lowest energy that is looked at, so no onset is given. A clear window, in which it stays under 1 just above the plasmon, is looked for only where the plasmon lies under 5 eV.", "At 633 nm, depending on the polarisation, the reflectance runs from 64 to 67%, a contrast of 3 points.", "The absorption of a small sphere of it in water has no strong, clear peak between 0.5 and 5 eV. The sphere's plasmon needs ε₁ near −3.5 and a small ε₂.", "From 2.93 eV to 4.37 eV, ε₁ is negative for one polarisation and positive for another, and that is the widest of several such stretches. But to count as hyperbolic it has to be larger in size than ε₂ in both, and no such range is 0.05 eV wide. Within that stretch it comes nearest at 3.28 eV, where ε is −1.1 + 6.5i along b and 1.9 + 7.5i at 26° from c."]}, "run_times": {"this_property": ["r²SCAN single point with independent-particle optics (12 atoms, 216 k-points, 108-point k-mesh for the optics, 240 bands, k·p interpolation between the k-points): 66 s on 16 vCPUs (AMD EPYC)."]}}